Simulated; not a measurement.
{"formula": "ZnHfN2", "space_group": "P3m1", "property": "piezoelectric response", "method": {"name": "r²SCAN, from the Berry phases and stresses of strained cells, the Born charges and the vibrations at Γ, at 0 K", "program": "dft", "known_error": "In our tests of r²SCAN on three crystals like wurtzite, d₃₃ was 2 to 20% from the measured one, and a soft crystal's coefficients, or those whose electrons' and atoms' parts largely cancel, can be much further off."}, "notes": ["The coefficients are the independent ones of one domain, in Voigt's notation, with x along a and y in the plane of a and b. e is for a held strain, and d for a free crystal.", "The values leave out spin–orbit coupling.", "The remaining notes are on the crystal's structure and ground state.", "The gap in r²SCAN is typically 20 to 30% too narrow, by our tests."], "caution": "The crystal's structure or ground state is in some doubt; see the notes after the results.", "values": {"largest_longitudinal_e_C_per_m2": 2.37, "largest_longitudinal_d_pC_per_N": 12.1, "largest_shear_d_pC_per_N": 23.7, "size_of_hydrostatic_d_pC_per_N": 0.7, "largest_longitudinal_g_mV_m_per_N": 32.7, "largest_thickness_coupling_k2_percent": 4.1, "largest_shear_thickness_coupling_k2_percent": 9.2, "largest_clamped_film_e31f_C_per_m2": 2.79, "largest_harvesting_figure_GPa": 20.0, "e_C_per_m2": {"e15": 1.1, "e22": -2.04, "e31": 0.04, "e33": -0.48}, "d_pC_per_N": {"d15": 17.6, "d22": -8.0, "d31": 0.3, "d33": -1.4}, "elastic_constants_GPa": {"C11": 380, "C12": 138, "C13": 97.2, "C33": 386, "C44": 57.3, "C14": 6.0}}, "structure": {"cell": {"a": 3.246, "c": 5.281}, "sites": [["Zn", "1a", 0, 0, 0], ["Hf", "1b", "1/3", "2/3", 0.4493], ["N", "1a", 0, 0, 0.6345], ["N", "1c", "2/3", "1/3", 0.1946]], "relaxed_in": "r²SCAN", "starting_structure": "a calculated one from the Materials Project"}, "ground_state": {"method": "r²SCAN", "program": "dft", "energy_above_hull_meV_per_atom": 0, "magnetic_order": "none"}, "notes_on_the_results": {"notes": ["The longitudinal e is largest in size along (x, y, z) = (0.00, −0.96, 0.28), at +2.37 C/m². Of that, −0.74 comes from the electrons with the atoms held, and +3.11 from the atoms' shifts, to which the vibration at 269 cm⁻¹ (89% N, by kinetic energy) gives +2.18.", "A plate's most nearly longitudinal thickness vibration has a coupling k² of up to 4.1%, with the plate's normal along (x, y, z) = (0.00, −0.89, 0.46). Along it, the static permittivity with the cell held is 37.7, and the stiffness against stretching is 332 GPa. A shear thickness vibration's k² is up to 9.2%, with the normal along a.", "In a film that its substrate holds in the plane, the transverse coefficient e₃₁,f, which is the charge on its faces for a stretch in the plane, is up to 2.79 C/m² in size, with the film's normal along (x, y, z) = (0.00, −0.97, 0.23). The harvesting figure e₃₁,f²/ε is up to 20.0 GPa, with the normal along (x, y, z) = (0.00, −0.94, 0.35), where the film's relative permittivity is 42.3.", "In size, the largest longitudinal d is 12.1 pC/N, along (x, y, z) = (0.00, −0.92, 0.40). The largest voltage coefficient g of a plate with electrodes on its faces, which is d over the free crystal's permittivity, both along its normal, is 32.7 mV m/N, along (x, y, z) = (0.00, −0.82, 0.57). The largest shear coefficient of any cut is 23.7 pC/N in size, with the field along a, and the shear in a plane that contains the field. The hydrostatic coefficient, which is the polarisation that an equal pressure on all sides gives, is 0.7 pC/N in size. For a field along the polar axis, in whichever sense gives the larger result, the least of the three principal strain coefficients is −0.3 pC/N. That is no further from zero than its error of 0.8 pC/N, so its sign isn't settled.", "The remaining notes are on the crystal's structure and ground state.", "Learned potentials relaxed some other structures of this formula and put them higher, and DFT didn't calculate them, so one may still be lower."]}, "run_times": {"this_property": ["r²SCAN DFPT Γ-point phonons, permittivity and Born charges with their ground state (4 atoms, 375 k-points, 1,080-point k-mesh for the field's response in a reduced basis): 5.8 min on 4 vCPUs (Intel Xeon).", "r²SCAN single point with Berry-phase polarisation, 5 runs (4 atoms, 320 k-points): 8 to 13 s each on 4 vCPUs (AMD EPYC), summing to 59 s.", "Together these used 27 vCPU-minutes."]}}